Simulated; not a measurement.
{"series": "Si on In in γ-InSe", "what_changes": "the dopant's concentration, and with it the shape of its ordered array", "about": "These values are gathered from the members' own records, and the series may have further members that aren't given here. A pair of members is compared in the methods that have both. The methods disagree on it if two put it in opposite orders, each by more than any stated margin, and it's otherwise too close to tell if one is within that margin. Signs are counted likewise. A percentage is null where the mean size is within the margin. Agreement between methods doesn't show that they're right.", "quantities": [{"quantity": "free electrons for each dopant, with holes negative", "methods_and_checks": ["Plane-wave PAW calculations in VASP 6.6.1 (our patched build) of ordered supercells with the undoped lattice, on r²SCAN's structures (with rVV10 in a layered host), with no spin–orbit coupling. Our own script unfolds their bands onto the host's."], "members": [{"member": "2% of the In sites (3.4×10²⁰ cm⁻³)", "note": "It takes the site In 3a, beside 3 Se and 1 In (in its layer's lower half, along z). Another site or form lies close, and the other methods might prefer it.", "r²SCAN": 1.0, "TASK": 1.0, "LAK": 1.0}, {"member": "3.12% of the In sites (5.3×10²⁰ cm⁻³)", "note": "It takes the site In 3a, beside 3 Se and 1 In (in its layer's upper half, along z). Another site or form lies close, and the other methods might prefer it.", "HSE06": 1.0, "r²SCAN": 1.0, "TASK": 1.0, "LAK": 1.0}, {"member": "6.25% of the In sites (1.1×10²¹ cm⁻³)", "note": "It takes the site In 3a, beside 3 Se and 1 In (in its layer's upper half, along z). Another site or form lies close, and the other methods might prefer it. In TASK and LAK its carriers are neither clearly free nor clearly bound. In TASK and LAK a band edge isn't well defined.", "HSE06": 1.0, "r²SCAN": 1.0}], "agreement": {"margin": 0.15, "all methods": {"on_each_member's_sign": {"agree": 3, "disagree": 0}, "on_each_pair's_order": {"agree": 0, "disagree": 0, "too_close_to_tell": 2}}, "TASK against r²SCAN": {"on_each_member's_sign": {"agree": 2, "disagree": 0}, "on_each_pair's_order": {"agree": 0, "disagree": 0, "too_close_to_tell": 1}, "mean_difference": 0.0, "mean_absolute_difference_as_percent_of_the_mean_size": 0.0, "mean_absolute_difference_in_changes_between_members_as_percent_of_their_mean_size": null}, "LAK against r²SCAN": {"on_each_member's_sign": {"agree": 2, "disagree": 0}, "on_each_pair's_order": {"agree": 0, "disagree": 0, "too_close_to_tell": 1}, "mean_difference": 0.0, "mean_absolute_difference_as_percent_of_the_mean_size": 0.0, "mean_absolute_difference_in_changes_between_members_as_percent_of_their_mean_size": null}, "HSE06 against r²SCAN": {"on_each_member's_sign": {"agree": 2, "disagree": 0}, "on_each_pair's_order": {"agree": 0, "disagree": 0, "too_close_to_tell": 1}, "mean_difference": 0.0, "mean_absolute_difference_as_percent_of_the_mean_size": 0.0, "mean_absolute_difference_in_changes_between_members_as_percent_of_their_mean_size": null}}}, {"quantity": "the change in the gap between the host's band edges, at the undoped lattice, in eV", "methods_and_checks": ["Plane-wave PAW calculations in VASP 6.6.1 (our patched build) of ordered supercells with the undoped lattice, on r²SCAN's structures (with rVV10 in a layered host), with no spin–orbit coupling. Our own script unfolds their bands onto the host's. None of these functionals has the carriers' dynamical screening, which narrows a real doped crystal's gap, and only the hybrid has part of their exchange. The gap's narrowing by carriers missed our check: for Si in β-Ga₂O₃ and Zn in GaAs, HSE06 gave only about 12% of that inferred from measurements, and the meta-GGAs about 5%. For 11 isovalent dopants in tetrahedral hosts and In₂O₃, HSE06's change of gap, with the lattice free, always had the measured sign, and a median error of 0.02 eV, or 18% (15 to 34% in the meta-GGAs). It missed our check on the differences between one host's dopants. The array's shape matters. For 147 dopants in two shapes of cell, scaled to one concentration, r²SCAN's change of gap differed by a median of 0.012 eV (28% of it), and for one in ten by over 0.04 eV, or more than its own size. The edges are the host's own, at Z and at Z, and each is the mean of any states that the dopant splits, at one k-point of the cell. Its own states, a split-off one or another valley may lie further into the gap."], "members": [{"member": "2% of the In sites (3.4×10²⁰ cm⁻³)", "note": "It takes the site In 3a, beside 3 Se and 1 In (in its layer's lower half, along z). Another site or form lies close, and the other methods might prefer it.", "r²SCAN": -0.024, "TASK": -0.029, "LAK": -0.033}, {"member": "3.12% of the In sites (5.3×10²⁰ cm⁻³)", "note": "It takes the site In 3a, beside 3 Se and 1 In (in its layer's upper half, along z). Another site or form lies close, and the other methods might prefer it.", "HSE06": -0.07, "r²SCAN": -0.046, "TASK": -0.057, "LAK": -0.055}, {"member": "6.25% of the In sites (1.1×10²¹ cm⁻³)", "note": "It takes the site In 3a, beside 3 Se and 1 In (in its layer's upper half, along z). Another site or form lies close, and the other methods might prefer it. In TASK and LAK its carriers are neither clearly free nor clearly bound. In TASK and LAK a band edge isn't well defined.", "HSE06": -0.342, "r²SCAN": -0.255}], "agreement": {"margin": 0.01, "all methods": {"on_each_member's_sign": {"agree": 3, "disagree": 0}, "on_each_pair's_order": {"agree": 2, "disagree": 0}}, "TASK against r²SCAN": {"on_each_member's_sign": {"agree": 2, "disagree": 0}, "on_each_pair's_order": {"agree": 1, "disagree": 0}, "mean_difference": -0.008, "mean_absolute_difference_as_percent_of_the_mean_size": 22.9, "mean_absolute_difference_in_changes_between_members_as_percent_of_their_mean_size": 27.3}, "LAK against r²SCAN": {"on_each_member's_sign": {"agree": 2, "disagree": 0}, "on_each_pair's_order": {"agree": 1, "disagree": 0}, "mean_difference": -0.009, "mean_absolute_difference_as_percent_of_the_mean_size": 25.7, "mean_absolute_difference_in_changes_between_members_as_percent_of_their_mean_size": 0.0}, "HSE06 against r²SCAN": {"on_each_member's_sign": {"agree": 2, "disagree": 0}, "on_each_pair's_order": {"agree": 1, "disagree": 0}, "mean_difference": -0.0555, "mean_absolute_difference_as_percent_of_the_mean_size": 36.9, "mean_absolute_difference_in_changes_between_members_as_percent_of_their_mean_size": 30.1}}}, {"quantity": "the electrons' optical mass, in free electron masses", "methods_and_checks": ["Plane-wave PAW calculations in VASP 6.6.1 (our patched build) of ordered supercells with the undoped lattice, on r²SCAN's structures (with rVV10 in a layered host), with no spin–orbit coupling. Our own script unfolds their bands onto the host's. The masses missed our check against measured plasma energies: for 10 pairs of host and dopant, HSE06's median error was 32%, and the meta-GGAs' 19 to 34%. In HSE06, Mo in In₂O₃ got no mass, and counts as a miss. P in Ge was within 1%, Sn in In₂O₃ about 10% too light, C in GaAs 45% too heavy, and Nb in SrTiO₃ 65% too light. Two labs' masses for Al in ZnO themselves differ by a factor of 1.8. Between two shapes of cell, for 120 donors and acceptors in r²SCAN, the dopant's effect on the Fermi level differed by a median of 0.006 eV (2% of its depth), and for one in ten by over 0.04 eV (9%). Its effect on the mass differed by under 4% of the mass for nine in ten."], "members": [{"member": "2% of the In sites (3.4×10²⁰ cm⁻³)", "note": "It takes the site In 3a, beside 3 Se and 1 In (in its layer's lower half, along z). Another site or form lies close, and the other methods might prefer it.", "r²SCAN": 0.336, "TASK": 0.386, "LAK": 0.355}, {"member": "3.12% of the In sites (5.3×10²⁰ cm⁻³)", "note": "It takes the site In 3a, beside 3 Se and 1 In (in its layer's upper half, along z). Another site or form lies close, and the other methods might prefer it.", "HSE06": 0.349, "r²SCAN": 0.373, "TASK": 0.448, "LAK": 0.367}], "agreement": {"margin": 0.03, "all methods": {"on_each_member's_sign": {"agree": 2, "disagree": 0}, "on_each_pair's_order": {"agree": 0, "disagree": 0, "too_close_to_tell": 1}}, "TASK against r²SCAN": {"on_each_member's_sign": {"agree": 2, "disagree": 0}, "on_each_pair's_order": {"agree": 1, "disagree": 0}, "mean_difference": 0.0625, "mean_absolute_difference_as_percent_of_the_mean_size": 17.6, "mean_absolute_difference_in_changes_between_members_as_percent_of_their_mean_size": 67.6}, "LAK against r²SCAN": {"on_each_member's_sign": {"agree": 2, "disagree": 0}, "on_each_pair's_order": {"agree": 0, "disagree": 0, "too_close_to_tell": 1}, "mean_difference": 0.0065, "mean_absolute_difference_as_percent_of_the_mean_size": 3.5, "mean_absolute_difference_in_changes_between_members_as_percent_of_their_mean_size": 67.6}}}, {"quantity": "the electrons' optical mass over that of the undoped host's rigid bands with as many, less one, in %"}, {"quantity": "the change in the gap once the lattice is free, in eV", "methods_and_checks": ["Plane-wave PAW calculations in VASP 6.6.1 (our patched build) of ordered supercells with the undoped lattice, on r²SCAN's structures (with rVV10 in a layered host), with no spin–orbit coupling. Our own script unfolds their bands onto the host's. None of these functionals has the carriers' dynamical screening, which narrows a real doped crystal's gap, and only the hybrid has part of their exchange. The gap's narrowing by carriers missed our check: for Si in β-Ga₂O₃ and Zn in GaAs, HSE06 gave only about 12% of that inferred from measurements, and the meta-GGAs about 5%. For 11 isovalent dopants in tetrahedral hosts and In₂O₃, HSE06's change of gap, with the lattice free, always had the measured sign, and a median error of 0.02 eV, or 18% (15 to 34% in the meta-GGAs). It missed our check on the differences between one host's dopants. The array's shape matters. For 147 dopants in two shapes of cell, scaled to one concentration, r²SCAN's change of gap differed by a median of 0.012 eV (28% of it), and for one in ten by over 0.04 eV, or more than its own size. The edges are the host's own, at Z and at Z, and each is the mean of any states that the dopant splits, at one k-point of the cell. Its own states, a split-off one or another valley may lie further into the gap. To that is added the undoped host's change of gap, in r²SCAN+rVV10, under the strain that would free the doped cell."], "members": [{"member": "3.12% of the In sites (5.3×10²⁰ cm⁻³)", "note": "It takes the site In 3a, beside 3 Se and 1 In (in its layer's upper half, along z). Another site or form lies close, and the other methods might prefer it.", "HSE06": -0.079, "r²SCAN": -0.056, "TASK": -0.066, "LAK": -0.065}, {"member": "6.25% of the In sites (1.1×10²¹ cm⁻³)", "note": "It takes the site In 3a, beside 3 Se and 1 In (in its layer's upper half, along z). Another site or form lies close, and the other methods might prefer it. In TASK and LAK its carriers are neither clearly free nor clearly bound. In TASK and LAK a band edge isn't well defined.", "HSE06": -0.383, "r²SCAN": -0.297}], "agreement": {"margin": 0.01, "all methods": {"on_each_member's_sign": {"agree": 2, "disagree": 0}, "on_each_pair's_order": {"agree": 1, "disagree": 0}}, "r²SCAN against HSE06": {"on_each_member's_sign": {"agree": 2, "disagree": 0}, "on_each_pair's_order": {"agree": 1, "disagree": 0}, "mean_difference": 0.0545, "mean_absolute_difference_as_percent_of_the_mean_size": 23.6, "mean_absolute_difference_in_changes_between_members_as_percent_of_their_mean_size": 20.7}}}, {"quantity": "the lattice's mean linear strain over the dopants' density, in Å³", "methods_and_checks": ["r²SCAN+rVV10 in VASP 6.6.1 (our patched build): the stress of an ordered supercell, relaxed at the undoped lattice, over the host's stiffness. Against measured lattices, for 17 dopants in Si, Ge, diamond, GaAs, GaSb and two oxides, the median error in the strain over the dopants' density was 0.25 Å³, or 9%, with every sign right, which passed our check. In those oxides, Nb's in SrTiO₃ was 1% too large, and Sn's in In₂O₃ 37% too small. It has no layered host. "], "members": [{"member": "3.12% of the In sites (5.3×10²⁰ cm⁻³)", "note": "It takes the site In 3a, beside 3 Se and 1 In (in its layer's upper half, along z). Another site or form lies close, and the other methods might prefer it.", "r²SCAN+rVV10": -2.7}, {"member": "6.25% of the In sites (1.1×10²¹ cm⁻³)", "note": "It takes the site In 3a, beside 3 Se and 1 In (in its layer's upper half, along z). Another site or form lies close, and the other methods might prefer it. In TASK and LAK its carriers are neither clearly free nor clearly bound. In TASK and LAK a band edge isn't well defined.", "r²SCAN+rVV10": -2.43}]}, {"quantity": "the strain across c over the dopants' density, in Å³", "methods_and_checks": ["r²SCAN+rVV10 in VASP 6.6.1 (our patched build): the stress of an ordered supercell, relaxed at the undoped lattice, over the host's stiffness. Against measured lattices, for 17 dopants in Si, Ge, diamond, GaAs, GaSb and two oxides, the median error in the strain over the dopants' density was 0.25 Å³, or 9%, with every sign right, which passed our check. In those oxides, Nb's in SrTiO₃ was 1% too large, and Sn's in In₂O₃ 37% too small. It has no layered host. "], "members": [{"member": "3.12% of the In sites (5.3×10²⁰ cm⁻³)", "note": "It takes the site In 3a, beside 3 Se and 1 In (in its layer's upper half, along z). Another site or form lies close, and the other methods might prefer it.", "r²SCAN+rVV10": -1.01}, {"member": "6.25% of the In sites (1.1×10²¹ cm⁻³)", "note": "It takes the site In 3a, beside 3 Se and 1 In (in its layer's upper half, along z). Another site or form lies close, and the other methods might prefer it. In TASK and LAK its carriers are neither clearly free nor clearly bound. In TASK and LAK a band edge isn't well defined.", "r²SCAN+rVV10": -0.03}]}, {"quantity": "the strain along c over the dopants' density, in Å³", "methods_and_checks": ["r²SCAN+rVV10 in VASP 6.6.1 (our patched build): the stress of an ordered supercell, relaxed at the undoped lattice, over the host's stiffness. Against measured lattices, for 17 dopants in Si, Ge, diamond, GaAs, GaSb and two oxides, the median error in the strain over the dopants' density was 0.25 Å³, or 9%, with every sign right, which passed our check. In those oxides, Nb's in SrTiO₃ was 1% too large, and Sn's in In₂O₃ 37% too small. It has no layered host. "], "members": [{"member": "3.12% of the In sites (5.3×10²⁰ cm⁻³)", "note": "It takes the site In 3a, beside 3 Se and 1 In (in its layer's upper half, along z). Another site or form lies close, and the other methods might prefer it.", "r²SCAN+rVV10": -6.08}, {"member": "6.25% of the In sites (1.1×10²¹ cm⁻³)", "note": "It takes the site In 3a, beside 3 Se and 1 In (in its layer's upper half, along z). Another site or form lies close, and the other methods might prefer it. In TASK and LAK its carriers are neither clearly free nor clearly bound. In TASK and LAK a band edge isn't well defined.", "r²SCAN+rVV10": -7.22}]}]}